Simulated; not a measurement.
{"formula": "CeHg3", "space_group": "P6_3/mmc", "property": "Bader charges", "method": {"name": "r²SCAN, with Bader's analysis of the density", "program": "our DFT code", "known_error": "In our tests on over 100 crystals, our DFT code's and VASP's mean charges of an element differed by 0.01 e in the median, and by about 0.3 e at most, in perchlorates, where our DFT code's match a calculation with all the electrons."}, "notes": ["A Bader charge is not an oxidation state: in a salt it's usually smaller, and in an alloy it also counts how the atoms share the space.", "Our own script averages the atoms' charges, and gives any maximum of the density on a bond between two like atoms of a non-metal or metalloid to those atoms.", "Electrons between the atoms, as in an electride, count as an atom's unless the density has a maximum there.", "The values leave out spin–orbit coupling.", "The remaining notes are on the crystal's structure and ground state.", "r²SCAN leaves the 4f electron of trivalent Ce at the Fermi level, which can make an insulator a metal. A partly filled 4f shell has several states in r²SCAN, and a calculation can end in one that is up to 0.1 eV per atom above the lowest.", "r²SCAN can give a metal moments that are too large, or that the real one lacks, and can choose the wrong order."], "caution": "The crystal's structure or ground state is in some doubt; see the notes after the results.", "values": {"mean_charges_e": {"Ce": 1.53, "Hg": -0.51}, "mean_basin_volumes_Å3": {"Ce": 21.9, "Hg": 26.5}}, "structure": {"cell": {"a": 6.834, "c": 5.009}, "sites": [["Ce", "2c", "1/3", "2/3", 0.25], ["Hg", "6h", 0.8388, 0.6776, 0.25]], "relaxed_in": "r²SCAN", "starting_structure": "a calculated one from the Materials Project"}, "ground_state": {"method": "r²SCAN", "program": "our DFT code", "energy_above_hull_meV_per_atom": 0, "magnetic_order": "antiferromagnetic", "kind_of_order_is_decided_in_this_method": false}, "notes_on_the_results": {"notes": ["The remaining notes are on the crystal's structure and ground state.", "Learned potentials relaxed some other structures of this formula and put them higher, and DFT didn't calculate them, so one may still be lower.", "The magnetic order is undecided, since the states that were compared may fill their orbitals differently.", "Spin–orbit coupling takes the ground state's density of states at the Fermi level from 0.68 to 2.13 per eV per atom. So large a change may come from a sharp peak, and is then unreliable."]}, "run_times": {"this_property": ["Our DFT code, r²SCAN single point with Bader charges (16 atoms, 320 k-points, spin-polarised): 3.1 min on 16 vCPUs (AMD EPYC)."]}}